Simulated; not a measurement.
{"formula": "CsBi4Te6", "space_group": "C2/m", "property": "relaxed structure and ground state", "method": {"name": "MS2", "program": "VASP 6.6.1", "in_general": "The crystal is relaxed with density functional theory in VASP, a plane-wave PAW code, using MS2, a meta-GGA functional, with spin. DFT starts from a learned potential's guess (PET-MAD or PET-OMat) where that lies near the starting structure, and from the starting structure too where the guess goes far. A few collinear magnetic orders are tried wherever a moment survives, and the relaxation keeps the starting symmetry unless such an order lowers it. All this is at 0 K, for perfectly ordered crystals, without zero-point energy, spin–orbit coupling, a Hubbard U or long-range dispersion forces. VASP gives the energies, forces and stresses, and our own optimiser moves the atoms and the cell, with the stress corrected for the finite cutoff. In our tests, runs on one structure settled in states up to 0.17 eV per atom apart, and volumes were up to 8% too small.", "caveats": ["Spin–orbit coupling, which is left out, may narrow or close this gap. In our tests on 266 insulators with bismuth, pooled over methods from PBE and r²SCAN to hybrids and G₀W₀, it took 0.45 eV off the gap in the median, and up to 1.7."]}, "structure": {"cell": {"a": 51.671, "b": 4.38, "c": 14.489, "beta": 101.09}, "sites": [["Cs", "4i", 0.0539, 0, 0.0111], ["Cs", "4i", 0.3132, 0, 0.986], ["Bi", "4i", 0.0153, 0, 0.2958], ["Bi", "4i", 0.0403, 0, 0.6355], ["Bi", "4i", 0.1363, 0, 0.2531], ["Bi", "4i", 0.1632, 0, 0.5907], ["Bi", "4i", 0.2645, 0, 0.2437], ["Bi", "4i", 0.2873, 0, 0.5871], ["Bi", "4i", 0.385, 0, 0.2223], ["Bi", "4i", 0.4102, 0, 0.5589], ["Te", "4i", 0.0807, 0, 0.2903], ["Te", "4i", 0.105, 0, 0.6028], ["Te", "4i", 0.1231, 0, 0.9213], ["Te", "4i", 0.2024, 0, 0.2611], ["Te", "4i", 0.2252, 0, 0.577], ["Te", "4i", 0.2397, 0, 0.8986], ["Te", "4i", 0.3241, 0, 0.2599], ["Te", "4i", 0.3466, 0, 0.5718], ["Te", "4i", 0.3771, 0, 0.8882], ["Te", "4i", 0.4422, 0, 0.221], ["Te", "4i", 0.4669, 0, 0.5345], ["Te", "4i", 0.4921, 0, 0.8493]], "relaxed_in": "MS2", "starting_structure": "a measured one from the Crystallography Open Database", "before_relaxation": {"space_group": "C2/m", "cell": {"a": 51.68, "b": 4.385, "c": 14.458, "beta": 101.48}, "sites": [["Cs", "4i", 0.0544, 0, 0.0091], ["Cs", "4i", 0.313, 0, 0.984], ["Bi", "4i", 0.015, 0, 0.2875], ["Bi", "4i", 0.0395, 0, 0.636], ["Bi", "4i", 0.1362, 0, 0.2502], ["Bi", "4i", 0.1627, 0, 0.5917], ["Bi", "4i", 0.2647, 0, 0.2411], ["Bi", "4i", 0.2876, 0, 0.5888], ["Bi", "4i", 0.3856, 0, 0.2222], ["Bi", "4i", 0.4115, 0, 0.5632], ["Te", "4i", 0.0799, 0, 0.2845], ["Te", "4i", 0.1043, 0, 0.6001], ["Te", "4i", 0.1235, 0, 0.921], ["Te", "4i", 0.202, 0, 0.2563], ["Te", "4i", 0.2249, 0, 0.5766], ["Te", "4i", 0.2396, 0, 0.9015], ["Te", "4i", 0.3245, 0, 0.2572], ["Te", "4i", 0.3467, 0, 0.5726], ["Te", "4i", 0.3772, 0, 0.891], ["Te", "4i", 0.4426, 0, 0.2194], ["Te", "4i", 0.4678, 0, 0.5388], ["Te", "4i", 0.4924, 0, 0.8594]]}}, "values": {"volume_Å3_per_atom": 36.57, "density_g_per_cm3": 7.16, "formation_energy_eV_per_atom": -0.372, "band_gap_eV": 0.41, "least_direct_gap_eV": 0.46, "magnetic_order": "none"}, "measured": ["Measured at an unlisted temperature: a = 51.680 Å, b = 4.385 Å, c = 14.458 Å and β = 101.48° (Lin et al., Dalton Transactions, 2016; COD 7039715). The relaxed volume is 0.2% larger. In the measured cell, the relaxed fractional coordinates put every atom within 0.15 Å of its measured place."], "notes_on_the_results": {"notes": ["Relaxed CsBi₄Te₆: space group C2/m, 44 atoms in the primitive cell, 36.57 Å³ per atom, 7.16 g/cm³", "Neighbours: Cs1 has 10 Te at 4.02 to 4.20 Å. Cs2 has 9 Te at 3.77 to 4.14 Å. Bi1 and Bi2 have 5 Te at 3.01 to 3.47 Å and 1 Bi at 3.22 Å. Bi3 and Bi5 have 6 Te at 2.99 to 3.40 Å. Bi4, Bi6, Bi7 and Bi8 have 6 Te at 2.96 to 3.33 Å [BiTe₆ octahedron, uneven bonds, angles 83 to 96°]. Te1 and Te7 have 4 Bi at 3.02 to 3.40 Å and 1 Cs at 3.90 to 4.02 Å. Te2, Te5 and Te8 have 6 Bi at 3.04 to 3.47 Å. Te3, Te6 and Te9 have 2 Bi at 2.99 Å (94° apart) and 3 Cs at 3.77 to 4.20 Å. Te4 has 4 Bi (2 at 3.08, 1 at 3.27 and 1 at 3.40 Å) and 2 Cs at 4.14 Å. Te10 has 3 Bi (1 at 2.96 and 2 at 3.03 Å) and 2 Cs at 4.05 Å. Te11 has 5 Bi (1 at 3.02, 2 at 3.26 and 2 at 3.29 Å). Te12 has 2 Bi at 3.01 Å (93° apart) and 4 Cs (2 at 4.05 and 2 at 4.20 Å).", "DFT ends in this structure both from the starting structure and from a learned potential's guess.", "Formation energy: −0.372 eV per atom, from bcc Cs (space group Im-3m), rhombohedral Bi (space group R-3m) and trigonal Te (space group P3_121).", "Magnetism: no moments survive from a start with parallel spins.", "Band gap (MS2): 0.41 eV, indirect, from Γ to a point near k = (0.19, 0, −0.16). At their nearest, the two edges' k-points lie 0.07 Å⁻¹ apart. The least direct gap is 0.46 eV, at a point near k = (0.34, 0, −0.03). Spin–orbit coupling, which is left out, may narrow or close this gap. In our tests on 266 insulators with bismuth, pooled over methods from PBE and r²SCAN to hybrids and G₀W₀, it took 0.45 eV off the gap in the median, and up to 1.7. Here k is in the reciprocal axes of the conventional cell."]}, "run_times": {"this_calculation": ["The learned potential PET-MAD, first guess at the structure, which DFT may not use (44 atoms): 12 s on 4 vCPUs (AMD EPYC).", "VASP, MS2 single point, 2 runs (44 atoms, 10 k-points, spin-polarised, light settings): 33 to 43 min each on 16 vCPUs.", "The learned potential PET-OMat, finite-difference Hessian to precondition DFT's relaxation, 3 runs (44 atoms): 13 to 17 s each on 4 vCPUs, summing to 45 s.", "VASP, MS2 relaxation, 3 runs (44 atoms): from 41 min (10 k-points, 4 steps) to 80 min (20 k-points, 7 steps) on 32 vCPUs (AMD EPYC), summing to 3.0 h.", "VASP, MS2 single point with band energies (44 atoms, 40 k-points, bands at 143 k-points): 3.7 h on 32 vCPUs (AMD EPYC).", "Together these used 236 vCPU-hours."]}}